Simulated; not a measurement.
{"formula": "BaGa", "space_group": "Pnma", "property": "Bader charges", "method": {"name": "r²SCAN, with Bader's analysis of the density", "program": "our DFT code", "known_error": "In our tests on over 100 crystals, our DFT code's and VASP's mean charges of an element differed by 0.01 e in the median, and by about 0.3 e at most, in perchlorates, where our DFT code's match a calculation with all the electrons."}, "notes": ["A Bader charge is not an oxidation state: in a salt it's usually smaller, and in an alloy it also counts how the atoms share the space.", "Our own script averages the atoms' charges, and gives any maximum of the density on a bond between two like atoms of a non-metal or metalloid to those atoms.", "Electrons between the atoms, as in an electride, count as an atom's unless the density has a maximum there."], "values": {"mean_charges_e": {"Ba": 1.05, "Ga": -1.05}, "mean_basin_volumes_Å3": {"Ba": 34.2, "Ga": 35.9}}, "structure": {"cell": {"a": 10.767, "b": 4.587, "c": 5.679}, "sites": [["Ba", "4c", 0.154, 0.25, 0.0407], ["Ga", "4c", 0.4629, 0.25, 0.9311]], "relaxed_in": "r²SCAN", "starting_structure": "a calculated one from the Alexandria database"}, "ground_state": {"method": "r²SCAN", "program": "our DFT code", "energy_above_hull_meV_per_atom": 33, "magnetic_order": "none"}, "notes_on_the_results": {"notes": ["The remaining notes are on the crystal's structure and ground state.", "Another structure of this formula, one built by analogy with a form of EuGa, in space group P-1, lies 28 meV per atom below the crystal."]}, "run_times": {"this_property": ["Our DFT code, r²SCAN single point with Bader charges (8 atoms, 336 k-points): 35 s on 4 vCPUs (Intel Xeon)."]}}